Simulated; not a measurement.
{"formula": "CaYRhGa", "space_group": "Amm2", "property": "optical response and colour of a metal", "method": {"name": "r²SCAN", "program": "dft", "known_error": "In our tests on 21 metals, its reflectance near 633 nm missed the measured one by 4 percentage points in the median, but by 19 to 28 in copper, TiN and AuAl₂, and in an earlier test by 38 in VN."}, "notes": ["The spectrum is that of independent particles, without local fields or spin–orbit coupling. The free electrons' damping isn't calculated, but taken as 0.1 eV. The transitions between bands are smeared by 0.1 eV, and their lifetimes, which would smooth peaks and dips, are left out.", "A reflectance is a flat surface's at normal incidence, and the colour is that of its mirror reflection in daylight. They and ε are means over polarisations. The film is free-standing and has that mean ε, and the sunlight is AM1.5G. The sphere is far smaller than the wavelength, and a value for a range is a mean over photon energy. The dip is the lowest clear local minimum from 390 to 750 nm, and its place is only rough.", "The lowest plasmon is taken as the first energy at which ε₁ rises through zero with an ε₂ under 2, or under 5 if that zero is sharp. The strongest peak of energy loss can lie far higher. Over 8 eV ε₁ often grazes zero, so the plasmon can be many eV wide, and another zero could have counted. Its energy hasn't been tested against measurement."], "structure": {"cell": {"a": 4.03, "b": 4.103, "c": 11.253}, "sites": [["Ca", "2a", 0, 0, 0], ["Y", "2b", 0.5, 0, 0.2878], ["Rh", "2a", 0, 0, 0.7243], ["Ga", "2b", 0.5, 0, 0.5878]], "relaxed_in": "r²SCAN", "starting_structure": "a calculated one from the Alexandria database"}, "values": {"unscreened_plasma_energy_of_free_electrons_eV": 3.63, "least_unscreened_plasma_energy_over_polarisations_eV": 3.31, "polarisation_of_plasmon_and_onset": "along a", "lowest_plasmon_eV": 13.25, "interband_onset_eV": null, "reflectance_percent": {"450 nm": 49, "550 nm": 59, "633 nm": 59, "650 nm": 60}, "permittivity_at_633_nm": {"ε1": -6.8, "ε2": 17}, "dip_in_reflectance": {"wavelength_nm": 440, "reflectance_percent": 49}, "interband_ε2": {"0.5 eV": 47, "0.75 eV": 51, "1 eV": 46, "1.25 eV": 32, "1.5 eV": 24, "2 eV": 17, "3 eV": 9.9, "5 eV": 4.3}, "plasmonic_quality_−ε1/ε2_at_633_nm": 0.4, "colour_CIELAB": {"L*": 80, "a*": 0, "b*": 7, "C*": 7}, "sunlight_absorbed_by_an_opaque_piece_percent": 38, "daylight_through_a_10_nm_film_percent": 29, "width_of_hyperbolic_range_eV": 0.0, "absorption_of_a_small_sphere_in_water_um2_per_um3": {"400 to 700 nm": 20, "700 to 1350 nm": 5.5}, "mean_interband_ε2_from_800_to_2500_nm": 40}, "ground_state": {"method": "r²SCAN", "program": "dft", "energy_above_hull_meV_per_atom": 81, "magnetic_order": "none"}, "notes_on_the_results": {"notes": ["The free electrons' plasma energy is 3.63 eV (3.8 along a, 3.7 along b and 3.3 along c). The plasmon is given for light polarised along a, where the crystal conducts best. That polarisation's ε₁ first rises through zero at 0.53 eV, but with an ε₂ of 52 that is too damped to count as a plasmon. The lowest zero that is sharp, or has little loss, is the plasmon at 13.25 eV.", "Up to 8 eV, the mean ε₂ of the transitions between bands has local peaks of 55 at 0.8 eV and 3.7 at 6.4 eV. For light polarised along a, the ε₂ of the transitions between bands is already over 1 at 0.3 eV, the lowest energy that is looked at, so no onset is given. A clear window, in which it stays under 1 just above the plasmon, is looked for only where the plasmon lies under 5 eV.", "At 633 nm, by axis, ε is −14 + 22i along a, −2.5 + 20i along b and −4.2 + 9.6i along c. Depending on the polarisation, it reflects 69% along a, 56% along b and 53% along c, a contrast of 16 points.", "The absorption of a small sphere of it in water has no strong, clear peak between 0.5 and 5 eV, but rises to 99 μm² per μm³ by 5 eV. The sphere's plasmon needs ε₁ near −3.5 and a small ε₂.", "From 2.43 eV to 3.23 eV, ε₁ is negative for one polarisation and positive for another, and that is the widest of several such stretches. But to count as hyperbolic it has to be larger in size than ε₂ in both, and no such range is 0.05 eV wide. Within that stretch it comes nearest at 2.85 eV, where ε is −9.0 + 9.6i along a, −2.6 + 10i along b and 3.8 + 8.5i along c."]}, "run_times": {"this_property": ["r²SCAN single point with independent-particle optics (4 atoms, 672 k-points, 336-point k-mesh for the optics, 69 bands, k·p interpolation between the k-points): 48 s on 4 vCPUs (AMD EPYC)."]}}